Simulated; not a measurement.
{"formula": "Ni5CuZn6", "space_group": "Cmmm", "property": "orbital make-up of the electronic states", "method": {"name": "r²SCAN, with Löwdin's projections of the states", "program": "our DFT code", "known_error": "In our tests on 61 crystals, our DFT code and VASP agreed within 0.05 eV on a centre and 1 point on a share nine times in ten, but another choice of orbitals often changes a share by 10 to 60% of itself, and typically moves a centre by 0.1 eV, or by 0.3 for an early metal's d and 0.7 for a metal's p."}, "notes": ["Our DFT code projects the states on free atoms' orbitals, made orthogonal by Löwdin's method, and our own script averages over energy, so counts and shares are approximate.", "A shell's centre is the mean energy of the middle 80% of its filled states, over all its element's atoms, and its marks are the means around their 10% and 90% points. Its count includes its share of the bonds, so a formally empty shell has one too.", "In our tests against measurement (in arXiv:1505.05245 and arXiv:2007.11150), r²SCAN put the d states of Zn and Cd 1.6 to 3.2 eV too high.", "Energies are from the Fermi level, and states are counted down to −12 eV, or −17 for Zn 3d. A shell may have gaps between its marks, so its centre is a mean and needn't be a level. Weight in a distant band can pull a mark far out, and the centre too.", "Densities of states are of both spins, and are converged to about 5%, except beside narrow peaks and in dips. Those at the Fermi level are averaged over about 0.1 eV, so beside a steep edge they take in its tail.", "The rest of the states lies in shells that aren't named, such as most elements' outer s, or in no orbital, as between the atoms. Most metals' empty p shells aren't projected on, so their neighbours' counts and shares take in part of that weight."], "structure": {"cell": {"a": 4.125, "b": 12.38, "c": 5.503}, "sites": [["Ni", "2a", 0, 0, 0], ["Ni", "4i", 0, 0.3347, 0], ["Ni", "4j", 0, 0.3344, 0.5], ["Cu", "2d", 0, 0, 0.5], ["Zn", "4l", 0, 0.5, 0.2468], ["Zn", "8n", 0, 0.1686, 0.2483]], "relaxed_in": "r²SCAN", "starting_structure": "a calculated one from the Alexandria database"}, "values": {"filled_shells": {"Ni 3d": {"electrons_per_atom": 9.1, "centre_eV": -1.81, "lower_mark_eV": -3.4, "upper_mark_eV": -1.0}, "Cu 3d": {"electrons_per_atom": 9.8, "centre_eV": -3.52, "lower_mark_eV": -4.8, "upper_mark_eV": -2.4}, "Zn 3d": {"electrons_per_atom": 10.0, "centre_eV": -7.5, "lower_mark_eV": -8.0, "upper_mark_eV": -6.8}}, "states_at_the_fermi_level_per_eV_per_atom": 0.47, "mean_states_per_eV_per_atom_in_ranges_from_the_fermi_level": {"−1.5 to 0 eV": 1.14, "−0.3 to 0 eV": 0.48, "0 to 0.3 eV": 0.44, "0 to 1.5 eV": 0.33}, "shares_at_the_fermi_level_percent": {"Ni 3d": 58, "Cu 3d": 2, "Zn 3d": 1, "the rest": 39}, "states_at_the_fermi_level_per_eV_per_atom_of_its_element": {"Ni 3d": 0.65, "Cu 3d": 0.098, "Zn 3d": 0.011}}, "ground_state": {"method": "r²SCAN", "program": "our DFT code", "energy_above_hull_meV_per_atom": 16, "magnetic_order": "none"}, "notes_on_the_results": {"notes": ["Within 1.5 eV of the Fermi level the density of states, per eV and atom and averaged over about 0.1 eV, is highest (3.07) at −1.25 eV. It stays above half of that from −2.43 to −1.02 eV, which reaches beyond those 1.5 eV. Within 1.5 eV of the Fermi level it is lowest (0.23) at the upper end of that range."]}, "run_times": {"this_property": ["Our DFT code, r²SCAN single point with density of states (12 atoms, 567 k-points, 3,468-point k-mesh for the density of states): 53 s on 16 vCPUs (AMD EPYC)."]}}